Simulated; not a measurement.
{"formula": "Ta2WFe", "space_group": "Fm-3m", "property": "orbital make-up of the electronic states", "method": {"name": "r²SCAN, with Löwdin's projections of the states", "program": "our DFT code", "known_error": "In our tests on 61 crystals, our DFT code and VASP agreed within 0.05 eV on a centre and 1 point on a share nine times in ten, but another choice of orbitals often changes a share by 10 to 60% of itself, and typically moves a centre by 0.1 eV, or by 0.3 for an early metal's d and 0.7 for a metal's p."}, "notes": ["Our DFT code projects the states on free atoms' orbitals, made orthogonal by Löwdin's method, and our own script averages over energy, so counts and shares are approximate.", "A shell's centre is the mean energy of the middle 80% of its filled states, over all its element's atoms, and its marks are the means around their 10% and 90% points. Its count includes its share of the bonds, so a formally empty shell has one too.", "Energies are from the Fermi level, and states are counted down to −12 eV, or −17 for Ta 5d and W 5d. A shell may have gaps between its marks, so its centre is a mean and needn't be a level. Weight in a distant band can pull a mark far out, and the centre too.", "Densities of states are of both spins, and are converged to about 5%, except beside narrow peaks and in dips. Those at the Fermi level are averaged over about 0.1 eV, so beside a steep edge they take in its tail.", "The rest of the states lies in shells that aren't named, such as most elements' outer s, or in no orbital, as between the atoms. Most metals' empty p shells aren't projected on, so their neighbours' counts and shares take in part of that weight.", "These states are calculated without spin–orbit coupling, which would split Ta 5d and W 5d.", "The remaining notes are on the crystal's structure and ground state.", "r²SCAN puts the magnetic metals Cr, Fe and Co too low in energy beside many of their compounds, so one that has been made can seem unstable, most of all where that element is among its competing phases.", "r²SCAN can give a metal moments that are too large, or that the real one lacks, and can choose the wrong order."], "caution": "The crystal's structure or ground state is in some doubt; see the notes after the results.", "structure": {"cell": {"a": 6.302}, "sites": [["Ta", "8c", 0.25, 0.25, 0.25], ["W", "4a", 0, 0, 0], ["Fe", "4b", 0.5, 0.5, 0.5]], "relaxed_in": "r²SCAN", "starting_structure": "a calculated one from the Alexandria database"}, "values": {"filled_shells": {"Ta 5d": {"electrons_per_atom": 4.0, "centre_eV": -2.55, "lower_mark_eV": -4.6, "upper_mark_eV": -0.9}, "W 5d": {"electrons_per_atom": 5.2, "centre_eV": -2.3, "lower_mark_eV": -4.4, "upper_mark_eV": -0.7}, "Fe 3d": {"electrons_per_atom": 6.8, "centre_eV": -2.0, "lower_mark_eV": -3.8, "upper_mark_eV": -0.6}}, "states_at_the_fermi_level_per_eV_per_atom": 0.58, "mean_states_per_eV_per_atom_in_ranges_from_the_fermi_level": {"−1.5 to 0 eV": 1.13, "−0.3 to 0 eV": 0.74, "0 to 0.3 eV": 0.58, "0 to 1.5 eV": 0.58}, "shares_at_the_fermi_level_percent": {"Fe 3d": 35, "Ta 5d": 27, "W 5d": 21, "the rest": 16}, "states_at_the_fermi_level_per_eV_per_atom_of_its_element": {"Ta 5d": 0.32, "W 5d": 0.49, "Fe 3d": 0.81}}, "ground_state": {"method": "r²SCAN", "program": "our DFT code", "energy_above_hull_meV_per_atom": 87, "magnetic_order": "antiferromagnetic", "kind_of_order_is_decided_in_this_method": false}, "notes_on_the_results": {"notes": ["Within 1.5 eV of the Fermi level the density of states, per eV and atom and averaged over about 0.1 eV, is highest (1.74) at −1.10 eV. It stays above half of that from −2.83 to −0.68 eV, which reaches beyond those 1.5 eV. Within 1.5 eV of the Fermi level it is lowest (0.40) at +0.90 eV.", "The remaining notes are on the crystal's structure and ground state.", "The magnetic order is undecided, since the lowest states are too close to rank with confidence."]}, "run_times": {"this_property": ["Our DFT code, r²SCAN single point with density of states (8 atoms, 384 k-points, 2,475-point k-mesh for the density of states, spin-polarised): 33 s on 16 vCPUs (Intel Xeon)."]}}